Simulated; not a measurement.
{"formula": "MnCoSi2", "space_group": "P2_1", "property": "electric field gradients and quadrupole couplings", "method": {"name": "r²SCAN", "program": "dft", "known_error": "In our tests on 74 crystals, none a known magnet or with a U, 83 quadrupole couplings lay typically 10% from the measured ones, but small ones can be far off, and in four salts with nearly degenerate d orbitals Fe's Mössbauer splittings were mostly 1.6 to 3 times too large."}, "notes": ["The gradients are for atoms at rest. Vzz is the tensor's principal value of largest size. A coupling is the size of eQVzz/h, for the isotope's tabulated quadrupole moment Q (Stone, IAEA, INDC(NDS)-0833, 2021). A site's number counts its element's sites in the structure's order.", "The gradients are those of the magnetic state, whose order, uneven filling of the orbitals or slight distortion can give a site a gradient or an asymmetry that the structure's symmetry forbids. Where it makes a site's atoms differ, the largest is given. An NQR line leaves out the hyperfine field of that order, which would split it.", "The remaining notes are on the crystal's structure and ground state.", "r²SCAN puts the magnetic metals Cr, Fe and Co too low in energy beside many of their compounds, so one that has been made can seem unstable, most of all where that element is among its competing phases.", "r²SCAN can give a metal moments that are too large, or that the real one lacks, and can choose the wrong order."], "caution": "Some of these results are doubtful; see the notes after them.", "structure": {"cell": {"a": 4.487, "b": 4.431, "c": 4.471, "beta": 89.49}, "sites": [["Mn", "2a", 0.1052, 0, 0.366], ["Co", "2a", 0.3911, 0.2194, 0.86], ["Si", "2a", 0.0955, 0.5155, 0.1481], ["Si", "2a", 0.4092, 0.7029, 0.6601]], "relaxed_in": "r²SCAN", "starting_structure": "a calculated one from the Materials Project"}, "values": {"sites": {"Mn": {"Vzz_1e21_V_per_m2": -1.1, "asymmetry": 0.99, "isotope": "55Mn", "quadrupole_coupling_size_MHz": 8.8, "highest_NQR_line_MHz": 2.33}, "Co": {"Vzz_1e21_V_per_m2": -1.48, "asymmetry": 0.34, "Vzz_axis": "at 86° to its shortest bond (to Si)", "isotope": "59Co", "quadrupole_coupling_size_MHz": 15.1, "highest_NQR_line_MHz": 3.19}, "Si1": {"Vzz_1e21_V_per_m2": -2.84, "asymmetry": 0.67}, "Si2": {"Vzz_1e21_V_per_m2": -3.75, "asymmetry": 0.32}}}, "ground_state": {"method": "r²SCAN", "program": "dft", "energy_above_hull_meV_per_atom": 51, "magnetic_order": "ferromagnetic"}, "notes_on_the_results": {"notes": ["By Löwdin's projections, Co's d orbitals hold 8.05 electrons, and dxy + dx²−y² − (dxz + dyz)/2 − dz² is −0.04, with z along the axis of Vzz. These counts move charge from anions to cations, so they compare only between sites with like neighbours, and to about 0.03 electron. A positive imbalance makes Vzz more positive, but uneven p orbitals, which aren't counted, often outweigh it.", "At Mn, Si1 and Si2, a coarser mesh of k-points may change the gradient by up to a quarter, or by 0.04 × 10²¹ V/m² where it is small.", "Where the asymmetry is near 1, Vzz's sign and axis say little."]}, "run_times": {"this_property": ["r²SCAN single point with electric field gradients, 2 runs (8 atoms, spin-polarised): 91 s (1,960 k-points) and 3.6 min (4,212 k-points) on 16 vCPUs (AMD EPYC).", "r²SCAN single point (8 atoms, 1,024 k-points, spin-polarised): 76 s on 16 vCPUs (AMD EPYC).", "Together these used 1.7 vCPU-hours."]}}